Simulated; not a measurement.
{"film": "amorphous In–Zn oxide (In:Zn = 1:1)", "defect": "one added H", "series": "Added H atoms in amorphous In–Zn oxide (In:Zn = 1:1), from site to site", "method": "Plane-wave PAW DFT in our DFT code, at the one k-point (¼, ¼, ¼) and at the film's own fixed lattice. r²SCAN found the structures, with the middle of a smooth cutoff at 330 eV in the searches and then at 540 eV. HSE06, DD-PBE0 and HISS are single points at those structures, at 510 eV. DD-PBE0 has 1/ε∞ = 0.248 of exact exchange, by the film's calculated ε∞, and HISS is a double range-separated hybrid. An even number of electrons was relaxed without spin, and then tested for a lower magnetic state in r²SCAN, but in the hybrids only at saddles with a narrow gap. \"HSE06, relaxed\" is no single point, but has each structure converged again in HSE06. At each charge DFT relaxed starting structures about the site, and for a full shell that stayed there a learned potential proposed more. The lowest form at the site was taken, which needn't be the lowest in the cell. Where hops were searched, it then settled, step by step, into any lower minimum that it reaches with its electrons kept, either over less than 0.2 eV or, if that minimum is no hop away, by a way no higher than its lowest hop. Values are for the settled form unless they say otherwise. H was searched throughout one sphere, of radius 3.5 Å about an O, so its forms lie at different places. At +1 it's a hydroxyl. At −1 it was searched as H⁻ on metal, and separately as a hydroxyl beside two electrons that metals trap within 4.2 Å of the H, and a level takes the lower of those in each method unless it says otherwise. That second search mostly began by drawing two metals together as the O between them made way. It had no learned potential, hops or settling, so how fast its form arises is unknown, and charge 0 wasn't started from it. A hop moves an O or H by over 1.5 Å to another site, or changes what an H is bonded to. It keeps any trapped electrons at every minimum and saddle on its way, and in r²SCAN has a barrier back of at least 0.15 eV. Its barrier is r²SCAN's highest saddle over the start, with no zero-point energy or correction for images. Where it has several, those within 0.1 eV of that one were tested too, and some lower ones, as where its prefactor is large. Its rate adds the waiting time over any of them that lengthens the wait by a quarter or more in some method. An untested one may still be the slowest. A rate is along that one way, and counts no time in any minimum but the start. A hop's end may fall further. A single hop may be undone, so these aren't the activation energies of diffusion. Climbing-image nudged elastic bands (NEBs) ran towards the likeliest neighbouring minima. A saddle was sought at each hump, and any that converged was relaxed down both sides, until saddles, or NEBs with no hump, joined the two ends, or a few rounds had run. The lowest hops found are given, with each sort of end in turn. Rates are from harmonic transition-state theory with quantum modes and no thermal expansion, times Skodje and Truhlar's tunnelling factor for a parabolic barrier. A prefactor is one saddle's rate divided by exp(−barrier/kT), so it includes the zero-point energy, which the barrier leaves out. Every method's rate has r²SCAN's prefactor, in which any other mode within 15 cm⁻¹ of zero counts as 15. The modes are the whole cell's, at the lower cutoff. Structures and charges are r²SCAN's. In, Ga and Zn count as bonded to O within 2.65, 2.35 and 2.5 Å, and to H within 2.45, 2.2 and 2.25. A bond to O is broken or made if it passes that by 0.15 Å on both sides. Coordinates are in Å from the O, the vacant site, the H or the middle of two H.", "film's_making": "The film is modelled by 7 cubic, periodic and stoichiometric cells of 162 atoms, with no surface and no hydrogen of their own. A learned potential cooled each from a melt, at 10 K/ps from 1,900 to 700 K, at no pressure. 5 more of this film's cells were dropped for beginning to crystallise. r²SCAN relaxed the cells to zero pressure, though a cube keeps a shear stress of about 1 GPa, and aged them: it put a vacancy (neutral, and +2) or a proton at each O, or a hydride beside each metal atom, relaxed, undid that and relaxed again, and kept any form that was over 0.04 eV lower with no O–O or metal–metal bond. A wider search can still find lower ones. A sputtered or ALD film isn't made so, and its structure may differ.", "known_errors": "At 34 sites r²SCAN's search was repeated with twice the effort and another seed. Of their 50 lowest barriers, 37 stayed within 0.05 eV. The rest moved by a median of 24%, and three several-fold, mostly as the defect began in another form. At the full cutoff and with opposite finite differences, 12 hops' r²SCAN prefactors moved by 0.08 of a decade (root mean square; 20%), but the harmonic approximation itself wasn't tested. Converged again in cells eight times as large, in r²SCAN at the lower cutoff, 61 barriers moved by 0.10 eV (root mean square; 12% of their mean), and most where the defect rearranges the film widely. Nine more had saddles whose filled level lay over r²SCAN's conduction edge or within 0.3 eV of it, and at least four of those ionised. Even with their electrons kept at the defect, the nine fell by 25% on average (17% in HSE06 at those structures), and two by over 75%. At the same structures, 31 r²SCAN barriers differed in VASP by 0.05 eV (root mean square; 6%). Against the RPA at the same structures, 36 barriers of defects with H were on average 12% lower in r²SCAN, and 7 to 8% in HSE06 and DD-PBE0, while HISS's scattered by 12%. For 24 of bare vacancies, the root mean square difference was 5% in HSE06 and DD-PBE0, 10% in r²SCAN and 14% in HISS. ", "lab_check": "We found no measurement of single hops in a film, or of H⁻'s, so only H⁺'s long-range diffusion was tested. For H⁺ in crystalline In₂O₃, HSE06's diffusivity at 450 °C was 6 times the measured one, within our bar of 30 times, but its activation energy was 44% (0.21 eV) too high, which misses our bar of 25%. In amorphous InGaZnO₄, HSE06's diffusivity (a geometric mean of eight cells) was off from four measured ones by a factor of 12 (from the logarithms' root mean square), within the bar of 30, being about 12 times too low at 100 °C and 19 times too high at 400. Its activation energy was 54% (0.44 eV) over the slope through those four, which misses the bar of 25%, and the other methods' were 46 to 68% over. The search was widened after the first comparison, in which HSE06 had a factor of 14 and 61%. The four are from one study, by way of a later paper's figure, of films rich in H whose ratio we took to be 1:1:1, and don't lie on one line: deuterium's slope up to 200 °C is 0.89 eV, and H's from 300 °C is 1.29. In crystalline ZnO, where we set no bar as measured slopes disagree, HSE06's diffusivity at 300 °C was about 85 times two measured ones, which traps may lower. Models of films' anneals and transistors' drift that were built on like calculations have missed their tests against measurements.", "cell": {"atoms": "In36 Zn36 O90", "side_Å": 12.77, "film's_density_g/cm³": 6.32}, "site": "cell 2, site 93, an O that was chosen at random, apart from its cell's others", "charges": [{"charge": "+1", "start": {"hydrogen_is": "a hydroxyl", "hydrogen": [{"nearest_O_Å": 0.97, "next_O_Å": 2.49, "between_those_O_Å": 3.35, "nearest_O's_metals": "Zn at 2.04 Å (4 O), Zn at 2.05 Å (4 O), In at 2.24 Å (6 O)", "Bader_charge_e": 0.58}]}, "search": "15 relaxations at neighbouring places, 33 NEBs and 42 saddles", "hops": [{"hop": "the proton moves to another O", "saddles_on_the_way": 1, "H_moves_Å": [1.26], "film's_change": {"furthest_move": "Zn by 0.75 Å", "move_over_0.5_Å": "2 Zn and 2 O", "bonds_broken": "2 Zn–O", "bonds_made": "2 Zn–O"}, "saddle": {"its_unstable_mode_moves_most": "H", "hydrogen": [{"nearest_O_Å": 1.218, "next_O_Å": 1.23, "between_those_O_Å": 2.39, "nearest_O's_metals": "Zn at 2.02 Å (4 O), Zn at 2.04 Å (4 O), In at 2.21 Å (6 O)", "Bader_charge_e": 0.61}], "atoms_within_3.5_Å_of_the_moving_H_xyz": "H 0.00 0.00 0.00; O -0.23 1.19 0.15; O -0.22 -1.14 -0.41; Zn -1.28 0.52 -1.46; Zn -1.47 1.28 1.75; In -1.07 -1.97 1.44; In 1.52 -2.08 -1.09; O 2.76 -0.44 -0.27; O -2.39 -0.42 1.74; In 2.69 1.60 -0.21; In -0.44 3.23 -0.68; O -0.58 1.92 -2.66; O 0.41 -1.80 2.85; O -3.08 0.07 -1.59", "imaginary_wavenumber_cm⁻¹": 958}, "end": {"hydrogen_is": "a hydroxyl", "hydrogen": [{"nearest_O_Å": 0.997, "next_O_Å": 1.69, "between_those_O_Å": 2.64, "nearest_O's_metals": "In at 2.10 Å (5 O), In at 2.18 Å (5 O)", "Bader_charge_e": 0.61}]}, "end_over_the_start_eV": {"r²SCAN": 0.35, "HSE06": 0.36, "DD-PBE0": 0.36, "HISS": 0.4, "HSE06, relaxed": 0.37}, "barrier_eV": {"r²SCAN": 0.56, "HSE06": 0.58, "DD-PBE0": 0.59, "HISS": 0.68, "HSE06, relaxed": 0.58}, "barrier's_range_across_methods": {"eV": 0.12, "percent_of_their_mean": 21}, "repeats": [{"method": "Exact exchange with RPA correlation in our DFT code, on r²SCAN's orbitals, with a screening cutoff of 200 eV and at the same k-point and structures. The program warns of so coarse a mesh, but in one InGaZnO₄ cell a 2×2×2 one moved a level and two barriers by under 0.01 eV (about 1% of a barrier).", "barrier_eV": 0.64}], "zero-point_change_eV": -0.14, "rates": {"100 °C": {"prefactor_THz": 870.0, "log10_of_the_rate_per_second": {"r²SCAN": 7.4, "HSE06": 7.1, "DD-PBE0": 7.0, "HISS": 5.7, "HSE06, relaxed": 7.0}, "range_in_decades": 1.7, "H's_rate_over_D's": 4.2}, "250 °C": {"prefactor_THz": 240.0, "log10_of_the_rate_per_second": {"r²SCAN": 9.0, "HSE06": 8.8, "DD-PBE0": 8.7, "HISS": 7.8, "HSE06, relaxed": 8.8}, "range_in_decades": 1.2, "H's_rate_over_D's": 2.9}, "400 °C": {"prefactor_THz": 130.0, "log10_of_the_rate_per_second": {"r²SCAN": 9.9, "HSE06": 9.7, "DD-PBE0": 9.7, "HISS": 9.0, "HSE06, relaxed": 9.7}, "range_in_decades": 0.9, "H's_rate_over_D's": 2.4}}}, {"hop": "the proton moves to another O", "saddles_on_the_way": 1, "H_moves_Å": [1.61], "film's_change": {"furthest_move": "O by 0.31 Å"}, "saddle": {"its_unstable_mode_moves_most": "H", "hydrogen": [{"nearest_O_Å": 1.234, "next_O_Å": 1.25, "between_those_O_Å": 2.47, "nearest_O's_metals": "In at 2.06 Å (5 O), In at 2.16 Å (5 O)", "Bader_charge_e": 0.61}], "atoms_within_3.5_Å_of_the_moving_H_xyz": "H 0.00 0.00 0.00; O 1.09 -0.53 -0.24; O -1.06 0.67 0.03; In 2.00 1.30 -0.42; Zn -1.97 -0.17 -1.52; O -1.35 -2.01 -1.03; In 0.68 -2.44 -1.17; Zn -2.28 0.76 1.61; O 1.71 1.71 1.67; In -1.30 2.69 -0.80; O -0.29 -2.08 2.30; O 0.80 2.68 -1.46; In -1.91 -2.44 1.12; O -1.42 1.38 -2.75; O -1.03 0.93 3.10", "imaginary_wavenumber_cm⁻¹": 1078}, "end": {"hydrogen_is": "a hydroxyl", "hydrogen": [{"nearest_O_Å": 0.984, "next_O_Å": 2.08, "between_those_O_Å": 2.93, "nearest_O's_metals": "In at 2.14 Å (5 O), In at 2.33 Å (6 O), In at 2.38 Å (5 O)", "Bader_charge_e": 0.61}]}, "end_over_the_start_eV": {"r²SCAN": 0.25, "HSE06": 0.3, "DD-PBE0": 0.3, "HISS": 0.42, "HSE06, relaxed": 0.31}, "barrier_eV": {"r²SCAN": 0.62, "HSE06": 0.61, "DD-PBE0": 0.62, "HISS": 0.71, "HSE06, relaxed": 0.54}, "barrier's_range_across_methods": {"eV": 0.17, "percent_of_their_mean": 27}, "zero-point_change_eV": -0.13, "rates": {"100 °C": {"prefactor_THz": 950.0, "log10_of_the_rate_per_second": {"r²SCAN": 6.6, "HSE06": 6.7, "DD-PBE0": 6.6, "HISS": 5.4, "HSE06, relaxed": 7.7}, "range_in_decades": 2.2, "H's_rate_over_D's": 5.8}, "250 °C": {"prefactor_THz": 220.0, "log10_of_the_rate_per_second": {"r²SCAN": 8.4, "HSE06": 8.4, "DD-PBE0": 8.4, "HISS": 7.5, "HSE06, relaxed": 9.1}, "range_in_decades": 1.6, "H's_rate_over_D's": 3.4}, "400 °C": {"prefactor_THz": 110.0, "log10_of_the_rate_per_second": {"r²SCAN": 9.4, "HSE06": 9.4, "DD-PBE0": 9.4, "HISS": 8.7, "HSE06, relaxed": 10.0}, "range_in_decades": 1.2, "H's_rate_over_D's": 2.6}}}, {"hop": "the proton moves to another O", "saddles_on_the_way": 3, "at_the_highest": "H turns on its O", "H_moves_Å": [3.11], "film's_change": {"furthest_move": "Zn by 0.58 Å", "move_over_0.5_Å": "1 Zn and 1 O", "bonds_broken": "1 Zn–O", "bonds_made": "1 Zn–O"}, "saddle": {"its_unstable_mode_moves_most": "H", "hydrogen": [{"nearest_O_Å": 0.969, "next_O_Å": 2.31, "between_those_O_Å": 2.88, "nearest_O's_metals": "Zn at 2.02 Å (4 O), In at 2.17 Å (6 O)", "Bader_charge_e": 0.52}], "atoms_within_3.5_Å_of_the_moving_H_xyz": "H 0.00 0.00 0.00; O 0.94 -0.09 -0.24; Zn -0.42 -0.28 2.07; Zn 0.38 -1.06 -1.92; O -1.22 1.60 -1.15; O -0.96 -1.80 1.16; In 0.95 1.92 -1.06; Zn -2.33 -1.60 -0.24; O -1.55 -1.24 -2.07; O -1.74 1.10 2.12; O 1.09 2.58 0.98; O 0.87 0.56 -2.99; O 1.20 0.08 2.97; Zn -2.79 1.58 0.51; O 1.05 -2.81 -1.31; In 0.44 -3.26 0.81; Zn 2.21 1.56 2.19; O -3.46 -0.07 -0.44", "imaginary_wavenumber_cm⁻¹": 161}, "end": {"hydrogen_is": "a hydroxyl", "hydrogen": [{"nearest_O_Å": 0.995, "next_O_Å": 1.66, "between_those_O_Å": 2.62, "nearest_O's_metals": "In at 2.16 Å (6 O), In at 2.17 Å (6 O), Zn at 2.28 Å (5 O)", "Bader_charge_e": 0.6}]}, "end_over_the_start_eV": {"r²SCAN": 0.55, "HSE06": 0.53, "DD-PBE0": 0.53, "HISS": 0.5, "HSE06, relaxed": 0.53}, "barrier_eV": {"r²SCAN": 0.82, "HSE06": 0.81, "DD-PBE0": 0.81, "HISS": 0.77, "HSE06, relaxed": 0.82}, "barrier's_range_across_methods": {"eV": 0.05, "percent_of_their_mean": 7}, "zero-point_change_eV": 0.03, "rates": {"100 °C": {"prefactor_THz": 1.1, "log10_of_the_rate_per_second": {"r²SCAN": 1.0, "HSE06": 1.1, "DD-PBE0": 1.1, "HISS": 1.7, "HSE06, relaxed": 1.0}, "range_in_decades": 0.7, "H's_rate_over_D's": 1.1}, "250 °C": {"prefactor_THz": 1.3, "log10_of_the_rate_per_second": {"r²SCAN": 4.2, "HSE06": 4.3, "DD-PBE0": 4.3, "HISS": 4.7, "HSE06, relaxed": 4.3}, "range_in_decades": 0.5, "H's_rate_over_D's": 1.1}, "400 °C": {"prefactor_THz": 1.4, "log10_of_the_rate_per_second": {"r²SCAN": 6.0, "HSE06": 6.1, "DD-PBE0": 6.1, "HISS": 6.4, "HSE06, relaxed": 6.0}, "range_in_decades": 0.4, "H's_rate_over_D's": 1.1}}}]}, {"charge": "−1", "start": {"hydrogen_is": "H on metal", "hydrogen": [{"nearest_O_Å": 2.666, "its_metals": "Zn at 1.69 Å (3 O), Zn at 1.84 Å (4 O), In at 2.20 Å (5 O)", "Bader_charge_e": -0.48}]}, "search": "22 relaxations at neighbouring places, 15 NEBs and 21 saddles", "ionising": "It can give electrons to the conduction band, as it becomes a hydroxyl. In r²SCAN the lowest such way found has its top 1.28 eV over the start. That is only an upper bound, and has no rate, since the band lies well over its true edge at this k-point.", "hops": [{"hop": "H moves among the metals", "saddles_on_the_way": 1, "H_moves_Å": [3.81], "film's_change": {"furthest_move": "O by 2.21 Å", "move_over_0.5_Å": "2 O, 2 In and 1 Zn", "bonds_broken": "3 In–O and 2 Zn–O", "bonds_made": "3 In–O and 2 Zn–O"}, "saddle": {"its_unstable_mode_moves_most": "H", "hydrogen": [{"nearest_O_Å": 2.287, "its_metals": "Zn at 1.70 Å (4 O), Zn at 1.75 Å (4 O)", "Bader_charge_e": -0.44}], "atoms_within_3.5_Å_of_the_moving_H_xyz": "H 0.00 0.00 0.00; Zn 1.20 0.29 -1.17; Zn -1.45 -0.34 0.92; O 0.10 -0.64 2.19; Zn 1.02 1.07 1.79; O -0.41 0.37 -2.42; O 2.39 1.19 0.28; O -2.46 1.11 -0.01; O 2.06 -1.56 -0.81; In 1.40 -2.00 1.34; O -0.23 2.85 -0.70; O -1.88 -2.23 0.71; Zn -0.92 -1.48 -2.66; In -1.87 1.85 -1.87; O -0.55 2.23 2.42; Zn -1.73 2.80 0.90"}, "end": {"hydrogen_is": "H on metal", "hydrogen": [{"nearest_O_Å": 2.407, "its_metals": "In at 1.83 Å (5 O), In at 1.87 Å (6 O)", "Bader_charge_e": -0.39}]}, "end_over_the_start_eV": {"r²SCAN": 0.54, "HSE06": 0.62, "DD-PBE0": 0.62, "HISS": 0.82}, "barrier_eV": {"r²SCAN": 1.11, "HSE06": 1.38, "DD-PBE0": 1.38, "HISS": 1.76, "HSE06, relaxed": 1.35}, "barrier's_range_across_methods": {"eV": 0.66, "percent_of_their_mean": 47}, "repeats": [{"method": "Exact exchange with RPA correlation in our DFT code, on r²SCAN's orbitals, with a screening cutoff of 200 eV and at the same k-point and structures. The program warns of so coarse a mesh, but in one InGaZnO₄ cell a 2×2×2 one moved a level and two barriers by under 0.01 eV (about 1% of a barrier).", "barrier_eV": 1.44}], "notes": ["At the saddle, in r²SCAN, the highest filled level lies over the conduction edge or within 0.3 eV of it, so in a larger cell the band may take its electrons.", "At the end, relaxing in HSE06 led to another structure, with a move of 2.6 Å, so that has no value.", "It has no rates, as the start or the saddle has another imaginary mode, or the saddle none."]}, {"hop": "H moves among the metals", "saddles_on_the_way": 1, "H_moves_Å": [3.03], "film's_change": {"furthest_move": "O by 2.15 Å", "move_over_0.5_Å": "3 O", "bonds_broken": "3 In–O", "bonds_made": "4 In–O and 1 Zn–O"}, "saddle": {"its_unstable_mode_moves_most": "H", "hydrogen": [{"nearest_O_Å": 2.281, "its_metals": "Zn at 1.70 Å (4 O), Zn at 1.76 Å (4 O)", "Bader_charge_e": -0.44}], "atoms_within_3.5_Å_of_the_moving_H_xyz": "H 0.00 0.00 0.00; Zn 1.19 0.28 -1.19; Zn -1.47 -0.35 0.90; O 0.09 -0.66 2.18; Zn 1.00 1.05 1.76; O -0.42 0.34 -2.43; O 2.39 1.18 0.26; O -2.48 1.10 -0.02; O 2.04 -1.58 -0.83; In 1.38 -2.01 1.30; O -0.24 2.83 -0.72; O -1.89 -2.24 0.68; Zn -0.94 -1.50 -2.65; In -1.88 1.83 -1.88; O -0.57 2.21 2.40; Zn -1.75 2.78 0.89", "imaginary_wavenumber_cm⁻¹": 135}, "end": {"hydrogen_is": "H on metal", "hydrogen": [{"nearest_O_Å": 2.468, "its_metals": "In at 1.77 Å (4 O), In at 2.06 Å (5 O)", "Bader_charge_e": -0.42}]}, "end_over_the_start_eV": {"r²SCAN": 0.19, "HSE06": 0.29, "DD-PBE0": 0.29, "HISS": 0.44, "HSE06, relaxed": 0.27}, "barrier_eV": {"r²SCAN": 1.11, "HSE06": 1.37, "DD-PBE0": 1.37, "HISS": 1.74, "HSE06, relaxed": 1.35}, "barrier's_range_across_methods": {"eV": 0.63, "percent_of_their_mean": 46}, "zero-point_change_eV": -0.11, "rates": {"100 °C": {"prefactor_THz": 5000.0, "log10_of_the_rate_per_second": {"HSE06": -2.9, "DD-PBE0": -2.9, "HISS": -7.9, "HSE06, relaxed": -2.5}, "range_in_decades": 5.4, "H's_rate_over_D's": 1.2}, "250 °C": {"prefactor_THz": 3500.0, "log10_of_the_rate_per_second": {"HSE06": 2.3, "DD-PBE0": 2.3, "HISS": -1.3, "HSE06, relaxed": 2.6}, "range_in_decades": 3.8, "H's_rate_over_D's": 1.2}, "400 °C": {"prefactor_THz": 3000.0, "log10_of_the_rate_per_second": {"HSE06": 5.2, "DD-PBE0": 5.2, "HISS": 2.4, "HSE06, relaxed": 5.4}, "range_in_decades": 3.0, "H's_rate_over_D's": 1.2}}, "notes": ["At the saddle, in r²SCAN, the highest filled level lies over the conduction edge or within 0.3 eV of it, so in a larger cell the band may take its electrons.", "Its prefactor is unusually large, as the modes are much softer at the saddle. The harmonic rate may be too high."]}]}], "note_on_the_runs": "A run of rough relaxations has up to four, with the time of all and the steps of the longest.", "run_times": ["rough r²SCAN relaxations of a search, in our DFT code, 10 runs (163 atoms): 84 to 531 s each on 8 vCPUs (AMD EPYC).", "rough r²SCAN bands, with their saddles and descents, in our DFT code, 48 runs (163 atoms): 78 to 2,266 s each on 8 vCPUs (AMD EPYC).", "r²SCAN saddle search and single point, in our DFT code, 6 runs (163 atoms): 248 to 576 s each on 8 vCPUs (AMD EPYC).", "single points in HSE06, DD-PBE0, HISS, with the search for lower states, in our DFT code, 10 runs (163 atoms): 36 to 99 s each on one H200.", "HSE06 saddle search and single point, in our DFT code, 5 runs (163 atoms): 27 to 56 s each on one H200.", "r²SCAN relaxation and single point, in our DFT code, 5 runs (163 atoms): 216 to 228 s each on 8 vCPUs (AMD EPYC).", "HSE06 relaxation and single point, in our DFT code, 5 runs (163 atoms): 23 to 31 s each on one H200.", "the whole cell's rough r²SCAN force constants, by finite differences, in our DFT code, 7 runs (163 atoms): 168 to 199 s each on one H200.", "single point with r²SCAN, then the RPA, in our DFT code, 4 runs (163 atoms): 82 to 87 s each on one H200.", "the whole cell's rough r²SCAN force constants, by finite differences, in our DFT code (163 atoms): 190 s on one H100.", "single points in r²SCAN, HSE06, DD-PBE0, HISS, with the search for lower states, in our DFT code, 2 runs (163 atoms): 45 to 57 s each on one H100."]}